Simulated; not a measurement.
{"formula": "AgCN", "space_group": "R3m", "property": "relaxed structure and formation energy", "method": {"name": "r²SCAN+rVV10", "program": "dft", "known_error": "On crystals of molecules or chains in our tests, it missed measured formation enthalpies by 0.07 eV per atom and volumes by 3% on average. Its competing phases and elements may have used any of our builds. Put on one zero, their energies agreed within 0.13 meV per atom in nine of ten, but about one magnetic run in fifty ended in another state."}, "notes": ["The hull is built from a list of measured and predicted phases of these elements, in the same method. Most of those were relaxed by a learned potential and then loosely by DFT, which in a few left the potential's cell as it was.", "In our tests the cohesive energies of 22 transition metals missed by 0.4 eV per atom on average, and a compound carries its elements' errors in proportion.", "The formation energy is relative to fcc Ag, graphite and N₂ molecules.", "Our list of phases has no other structure of this formula, so none was compared.", "The gap in r²SCAN+rVV10 is typically 20 to 30% too narrow, by our tests."], "caution": "Some of these results are doubtful; see the notes after them.", "values": {"formation_energy_eV_per_atom": 0.491, "energy_above_hull_meV_per_atom": 507, "cohesive_energy_eV_per_atom": 4.73, "band_gap_eV": 3.1, "gap_is_direct": false, "least_direct_gap_eV": 3.6, "density_g_per_cm3": 4.43, "volume_Å3_per_atom": 16.74, "magnetic_order": "none", "dimensions_of_bonding": 1, "is_polar": true, "nearest_neighbours_Å": {"C–N": 1.16, "Ag–C": 2.02}, "neighbours": {"Ag": "1 C at 2.02 Å and 1 N at 2.07 Å (C–Ag–N 180°)", "C": "1 N at 1.16 Å and 1 Ag at 2.02 Å (N–C–Ag 180°)", "N": "1 C at 1.16 Å and 1 Ag at 2.07 Å (C–N–Ag 180°)"}, "shortest_distances_of_other_pairs_Å": {"Ag–Ag": 3.76}, "lowest_mixture_of_other_formulas": [{"formula": "N2", "space_group": "P4_2/mnm", "share_of_atoms": 0.333, "formation_energy_eV_per_atom": -0.047, "structure_is_from": "the Materials Project"}, {"formula": "Ag", "share_of_atoms": 0.333}, {"formula": "C", "share_of_atoms": 0.333}], "energy_above_that_mixture_meV_per_atom": 507}, "measured": ["Measured: density 3950 kg/m³ (298 K).", "Measured: density 3.95 g/cm³ (given as specific gravity).", "Measured: formation enthalpy 146.2 kJ/mol (298.16 K).", "Measured: formation enthalpy 33.8 kcal/mol (298 K).", "Measured: formation enthalpy 146 kJ/mol (trigonal, 298 K)."], "structure": {"cell": {"a": 5.757, "c": 5.248}, "sites": [["Ag", "3a", 0, 0, 0], ["C", "3a", 0, 0, 0.3851], ["N", "3a", 0, 0, 0.6063]], "relaxed_in": "r²SCAN+rVV10", "before_relaxation": {"source": "a calculated one from the Materials Project", "space_group": "R3m", "cell": {"a": 6.878, "c": 5.256}, "sites": [["Ag", "3a", 0, 0, 0], ["C", "3a", 0, 0, 0.385], ["N", "3a", 0, 0, 0.6076]]}}, "notes_on_the_results": {"notes": ["DFT reaches this structure both by itself and after a learned potential has taken the relaxation's first steps. No distortion of lower symmetry was looked for, except any that an order of spins or orbitals brings, so the crystal may be unstable against one.", "In a separate calculation of its elastic constants at 0 K, a strain lowered the structure's energy, so it came out mechanically unstable. These values are for it undistorted.", "The strongest bonds, judged by their lengths, form chains, and the shortest contact between those is Ag–C at 3.33 Å.", "The relaxed crystal is itself among the listed phases, one from the Materials Project, and the Materials Project or the COD lists a sample in its space group.", "No moments survive from a start with parallel spins.", "The band gap is indirect, from a point near k = (0, 1, 0.09) to the zone-boundary point k = (0, 1, 0.5). The least direct gap lies at the zone-boundary point k = (0, 1, 0.5). Here k is in the reciprocal axes of the conventional cell."]}, "run_times": {"relaxation_and_ground_state": ["r²SCAN+rVV10 single point, 2 runs (3 atoms, spin-polarised): 3 s (160 k-points) and 11 s (180 k-points) on 4 vCPUs (AMD EPYC).", "r²SCAN+rVV10 relaxation, 4 runs (3 atoms): from 4 s (160 k-points, 7 steps) to 7 s (800 k-points, 2 steps) on 4 vCPUs, summing to 22 s.", "r²SCAN+rVV10 single point with band energies, 2 runs (3 atoms, 6×6×6 k-mesh): 3 s (bands at 22 k-points) and 5 s (bands at 165 k-points) on 4 vCPUs (AMD EPYC).", "Together these used 2.9 vCPU-minutes."]}}